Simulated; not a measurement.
{"property": "capture of carriers at a defect's level", "host": "monoclinic HfO₂", "formula": "HfO2", "space_group": "P2_1/c", "defect": "Si on a site of Hf next to an interstitial F", "symbol": "Si_Hf–F_i", "level": "(0/-1)", "method": "Every value is calculated by DFT, and not measured, in our plane-wave PAW DFT code. Each is under its method's name: the screened hybrid HSE06; DD-r²SCAN, which is r²SCAN with a share of 1/ε∞ = 0.22 of unscreened exact exchange; the middle-range hybrid HISS; or plain r²SCAN, whose gap is too narrow. The cell has 144 sites, on r²SCAN's lattice, with one mean-value k-point and smooth cutoffs centred on 510 eV (HSE06 and HISS) and 570 eV (DD-r²SCAN and r²SCAN). Each charge's start came from a search of many sites, shapes and spins in r²SCAN and HSE06, on an earlier build. HSE06 relaxed those starts. To find two states that a downhill path joins, one charge's structure is then given the other charge and relaxed. Each method relaxed both states at those spins, and followed each along the line through the minima, with closed shells kept unpolarised. Lower electronic states were searched for at both minima's structures, and not at the other points. The points take a looser SCF tolerance than the default, which moved a test's energy by under 0.2 meV. Where the carrier leaves its orbital on the defect, the difference of the two curves is extended as a straight line. Levels have Kumagai and Oba's correction (Phys. Rev. B 89, 195205), and count from that method's own band edges. The ions beyond the cell are added, as a second vibration that a point charge displaces, to the relaxation energies, Huang–Rhys factors, light, barriers and cross-sections. Cross-sections follow Alkauskas, Yan and Van de Walle (Phys. Rev. B 90, 075202), on each method's anharmonic curves. All take HSE06's electron–phonon coupling with the bands within 26 meV of the edge, uncorrected for the cell's charge, and a point charge's Sommerfeld factor at HSE06's harmonic mean mass. That analysis is by our own code. There is no spin–orbit coupling, dispersion term, vibrational entropy or narrowing of the gap by vibrations.", "lab_check": {"result": "This kind missed most of the marks that were set before it was compared with measurements. Only its levels passed. The figures are HSE06's, mostly for Si, Ge and GaN, and no gate oxide or silicon nitride was checked.", "levels": "Passed in HSE06 and DD-r²SCAN, and missed in the other two. 55 of 57 were found, and missed by 0.13 eV on average (10% of the gap), and by up to 0.67. DD-r²SCAN's missed by 0.13, HISS's by 0.18 and r²SCAN's by 0.28. Differences within a host missed by 0.14 eV, which is 90% of their mean size, though those over 0.2 eV had the right sign in 93% of pairs. The only three in oxides (Ga₂O₃ and ZnO) were all about 0.4 eV too shallow (34 to 71% of their depth). HSE06's gaps of GaN and AlN are 8% too narrow, and the other hybrids' 5 to 16% too wide. Oxides' gaps may be further off.", "relaxation_energies": "Missed. 20 were too large by 0.17 eV on average (53% of the measured mean), as an offset and not a factor, and the other hybrids' were larger still. In GaN about 0.07 eV of that comes from how the measured ones are defined. Changes within a host were good to 28%, and those over 0.1 eV had the right sign in 96% of pairs. Ten phonon energies were 37% too low, largely as they leave out the ions beyond the cell.", "light": "Missed. All 16 energies were too low, by 0.45 eV on average (17%; DD-r²SCAN's missed by 12% and HISS's by 11%) and by up to 1.3 in ZnO, though changes over 0.2 eV within a host all had the right sign. Ten widths in GaN were within 11% on average, but their order was unreliable.", "cross_sections": "Missed badly. 30 of 44 got a value. The 16 that release under three times their relaxation energy were off by a median factor of 10, and by up to 10⁵. The other 14 were off by a median factor of about 6,000, and by up to 10¹⁰ or more, nearly all too low, as were all 7 at attractive centres.", "barriers": "Missed. The cross-sections' own had a value for only 11, which missed by 0.02 eV on average, or as much as their size. Of the 16 classical barriers on the curves, 8 were under 0.1 eV, and the rest were 0.12 to 2.3 eV. So a high barrier or a small cross-section here doesn't show that the real capture is slow."}, "known_error": "A random sample, of 69 levels of 25 defects, was repeated in HSE06 in a cell about twice as large, at one k-point. In gaps over 2 eV the levels moved by 0.3% of the gap on average, the relaxation energies by 1.5% of their mean and the barriers by 5% of theirs. In narrower gaps those were 1.3%, 7% and 27%, the last mostly in a few cases. Cross-sections typically moved under twofold, but at worst by over 10⁵ (in Ge). By the later, fuller set of those repeats, about one in nine distances between the minima, and one in seven Huang–Rhys factors, moved by 10% or more. Searching 26 crossings in all coordinates changed their barriers by about 20% of their mean, and lowered 5 by over 0.1 eV. In a small cell, VASP's HSE06 repeated 172 sums of the two relaxation energies to 0.3% of their mean in the wider gaps, and to 0.5% in the narrower. In one more it ended in another electronic state, and was 55% higher. A barrier that rests on an extended curve is rough. Searching 61 defects again, with three times the random moves, found a lower state at 7 of their 183 stable charges (4%).", "definitions": "Q is the mass-weighted distance along the straight line from the higher charge's minimum (x = 0) to the lower's (x = 1). A charge's relaxation energy is its energy at the other's structure above its own minimum. Its phonon energy is from the cell's curvature along Q about that minimum, and its Huang–Rhys factor counts the phonons in its relaxation. A barrier on the curves is the least classical energy at which the two states meet, with the carrier at its band's edge. Tunnelling or a crossing off the line can make a real activation energy far lower, and a repulsive centre's field adds to it. Marcus's is (released − λ)²/4λ, for the mean relaxation energy λ, where the two are within twofold. A capture is inverted if it releases more than the final charge's relaxation energy. Light's energies are vertical ones, between the level and that band's edge. They're given where they lie in the gap and both charges keep the carrier on the defect, and don't show that it glows. A width is at half height, for a Gaussian. It takes one vibration along the line for all those in the cell, and so is narrower than they would give wherever soft and stiff ones both take part. A cross-section is for direct capture by many phonons alone, into one final structure, and is the coefficient over √(3kT/m), with the density-of-states mass. It leaves out capture through excited or hydrogen-like states, other vibrations, Auger capture and light, so a real one can be far larger. The carrier is taken to be in its band, though many oxides trap holes by themselves. A host's atom between the sites, with an empty site beside it, has sometimes just swung aside by about 1 Å, with its bonds whole. A small v is a vacancy.", "notes_with_values_in_HSE06_unless_they_name_another_method": ["In this host HSE06 traps a hole with no defect, about 0.11 eV from its band's edge. So a defect binds one only by as much as its level is deeper than that.", "Some of these results are doubtful; see the notes after them."], "band_gap_eV": {"HSE06": 5.72, "DD-r²SCAN": 6.58, "HISS": 6.58, "r²SCAN": 4.59}, "level_above_valence_band_eV": {"HSE06": 1.63, "DD-r²SCAN": 2.09, "HISS": 2.12, "r²SCAN": 0.94}, "distance_between_the_minima_u½Å": {"HSE06": 3.47, "DD-r²SCAN": 3.51, "HISS": 3.57, "r²SCAN": 3.28}, "longest_move_of_an_atom_Å": {"HSE06": 0.2, "DD-r²SCAN": 0.21, "HISS": 0.23, "r²SCAN": 0.19}, "part_of_each_relaxation_energy_from_ions_beyond_the_cell_eV": 0.28, "states": [{"charge": 0, "net_spin_μB": 1, "structure_in_HSE06": "One O lies between the sites, with 3 O at 2.07 to 2.59 Å, 3 Hf at 2.17 to 2.25 Å and 1 F at 2.42 Å. One F lies between the sites, with 3 Hf at 2.13 to 2.52 Å, 8 O at 2.37 to 2.75 Å and 1 Si at 2.65 Å. One Si lies on a 7-fold site of Hf, with 4 O at 1.66 to 1.71 Å. A 3-fold site of O is empty, 1.44 Å from the O, 1.22 Å from the F and 2.30 Å from the Si. Only an atom's twelve nearest neighbours are counted, and others may be as near as the last.", "relaxation_is_a_rough_one_from_an_extended_curve_in": "r²SCAN", "relaxation_energy_eV": {"HSE06": 1.4, "DD-r²SCAN": 1.48, "HISS": 1.59, "r²SCAN": 1.12}, "phonon_energy_meV": {"HSE06": 30, "DD-r²SCAN": 30, "HISS": 30, "r²SCAN": 28}, "Huang_Rhys_factor": {"HSE06": 41.0, "DD-r²SCAN": 43.0, "HISS": 46.0, "r²SCAN": 33.0}}, {"charge": -1, "net_spin_μB": 0, "structure_in_HSE06": "One O lies between the sites, with 3 Hf at 2.01 to 2.31 Å, 3 O at 2.40 to 2.61 Å and 1 F at 2.42 Å. One F lies between the sites, with 3 Hf at 2.15 to 2.38 Å, 7 O at 2.36 to 2.72 Å and 1 Si at 2.67 Å. One Si lies on a 7-fold site of Hf, with 4 O at 1.66 to 1.71 Å. A 3-fold site of O is empty, 1.27 Å from the O, 1.33 Å from the F and 2.33 Å from the Si.", "relaxation_energy_eV": {"HSE06": 1.74, "DD-r²SCAN": 1.79, "HISS": 1.87, "r²SCAN": 1.54}, "phonon_energy_meV": {"HSE06": 31, "DD-r²SCAN": 32, "HISS": 32, "r²SCAN": 31}, "Huang_Rhys_factor": {"HSE06": 50.0, "DD-r²SCAN": 51.0, "HISS": 53.0, "r²SCAN": 44.0}}], "electron_capture": {"reaction": "Si_Hf–F_i(0) + e⁻ → Si_Hf–F_i(-1)", "centre": "neutral", "energy_released_eV": {"HSE06": 4.09, "DD-r²SCAN": 4.49, "HISS": 4.45, "r²SCAN": 3.65}, "Marcus's_barrier_eV": {"HSE06": 1.01, "DD-r²SCAN": 1.25, "HISS": 1.08, "r²SCAN": 1.01}, "emitted_light_eV": {"HSE06": 2.34, "DD-r²SCAN": 2.7, "HISS": 2.59, "r²SCAN": 2.1}, "its_width_at_0_K_eV": {"HSE06": 0.65, "DD-r²SCAN": 0.65, "HISS": 0.66, "r²SCAN": 0.61}, "absorbed_light_that_frees_the_carrier_eV": {"HSE06": 5.48, "DD-r²SCAN": 5.97, "HISS": 6.04}, "direct_multiphonon_cross_section_at_300_K_cm²": {"HSE06": 1.1e-23, "DD-r²SCAN": "under 1e-24", "HISS": "under 1e-24", "r²SCAN": 7.4e-23}, "in_HSE06": {"coupling_eV_per_u½Å": 0.0043, "coupling_taken_at": "Si_Hf–F_i(-1)", "Sommerfeld_factor_at_300_K": 1.0, "coefficient_at_300_K_cm³_per_s": 1e-16, "cross_section_cm²": {"150 K": "under 1e-24", "450 K": 4e-22}, "its_activation_energy_near_300_K_eV": 0.22}}, "hole_capture": {"reaction": "Si_Hf–F_i(-1) + h⁺ → Si_Hf–F_i(0)", "centre": "attractive", "energy_released_eV": {"HSE06": 1.63, "DD-r²SCAN": 2.09, "HISS": 2.12, "r²SCAN": 0.94}, "barrier_rests_on_an_extended_curve_in": "HSE06, DD-r²SCAN, HISS and r²SCAN", "barrier_on_the_curves_eV": {"HSE06": 0.01, "DD-r²SCAN": 0.08, "HISS": 0.06, "r²SCAN": 0.01}, "Marcus's_barrier_eV": {"HSE06": 0.0, "DD-r²SCAN": 0.03, "HISS": 0.02, "r²SCAN": 0.03}, "emitted_light_eV": {"HSE06": 0.24, "DD-r²SCAN": 0.61, "HISS": 0.54}, "absorbed_light_that_frees_the_carrier_eV": {"HSE06": 3.38, "DD-r²SCAN": 3.88, "HISS": 3.99, "r²SCAN": 2.48}, "doubts_on_the_cross_section": "A value over 1.4e-14 cm² passes what s-wave scattering allows at 300 K, so it only shows that the capture is very fast.", "direct_multiphonon_cross_section_at_300_K_cm²": {"HSE06": 1.6e-14, "DD-r²SCAN": 2.5e-15, "HISS": 4.8e-15, "r²SCAN": 1.5e-14}, "its_range_among_the_hybrids_in_decades": 0.8, "in_HSE06": {"coupling_eV_per_u½Å": 0.0056, "coupling_taken_at": "Si_Hf–F_i(0)", "Sommerfeld_factor_at_300_K": 15.0, "coefficient_at_300_K_cm³_per_s": 1e-07, "cross_section_cm²": {"150 K": 3e-14, "450 K": 1e-14}, "its_activation_energy_near_300_K_eV": -0.03}}, "agreement_between_methods": {"the_level_lies": {"in the gap's lower half": "HSE06, DD-r²SCAN, HISS and r²SCAN"}, "the_lower_barrier_on_the_curves_is": {"the hole's": "HSE06, DD-r²SCAN, HISS and r²SCAN"}, "the_electron's_capture_is": {"inverted": "HSE06, DD-r²SCAN, HISS and r²SCAN"}, "the_hole's_capture_is": {"inverted": "HSE06, DD-r²SCAN and HISS", "not inverted": "r²SCAN"}, "range_of_λ_among_the_hybrids_as_percent_of_its_mean": 10}, "atoms_in_HSE06": {"orbital_that_takes_the_carrier": "By Löwdin's projections at x = 0.5 and one k-point, which can make like atoms differ, it has 50% on O1 (mostly p) and 31% on O6 (mostly p), and 2% on the half of the atoms that is furthest from the defect.", "bonds_and_near_distances_that_change_most_Å_from_0_to_-1": ["O1–O6 2.07 → 2.40", "Hf1–O1 2.202 → 2.010", "Hf1–O11 2.209 → 2.354", "Hf4–F1 2.518 → 2.377", "O12–Hf3 2.314 → 2.438", "Hf2–O1 2.174 → 2.072", "Hf2–O5 2.401 → 2.493"], "columns": "atom | place at x = 0, in Å from the defect's middle | move to x = 1, in Å | moments at x = 0 and 1, in μB | Bader charges likewise", "nearest_atoms": ["O1 | -0.25 0.40 1.64 | -0.02 0.01 -0.19 | 0.56 0.00 | -0.98 -1.33", "F1 | 0.72 -0.97 -0.10 | 0.01 -0.09 -0.10 | 0.00 0.00 | -0.81 -0.82", "Si1 | -0.54 0.59 -1.83 | -0.01 0.01 -0.02 | 0.00 0.00 | 3.28 3.28", "O2 | 0.69 1.47 -1.15 | 0.00 0.00 -0.03 | 0.00 0.00 | -1.54 -1.54", "O3 | 0.39 -0.63 -2.50 | -0.01 0.02 -0.03 | 0.00 0.00 | -1.53 -1.53", "O4 | -1.28 1.74 -2.84 | 0.00 0.01 -0.02 | 0.00 0.00 | -1.56 -1.56", "O5 | -1.68 -0.23 -0.85 | -0.03 0.01 -0.06 | 0.00 0.00 | -1.57 -1.57", "Hf1 | 1.64 0.96 0.65 | -0.12 -0.02 0.03 | 0.01 0.00 | 2.81 2.78", "Hf2 | -0.99 -1.55 1.03 | 0.05 0.04 0.05 | 0.00 0.00 | 2.79 2.77", "O6 | -0.41 -1.10 3.05 | -0.09 -0.13 0.13 | 0.35 0.00 | -1.14 -1.34", "Hf3 | -1.44 0.65 3.52 | 0.07 -0.07 -0.06 | 0.00 0.00 | 2.78 2.77", "O7 | 2.97 -0.47 -0.64 | 0.00 -0.01 0.01 | 0.00 0.00 | -1.39 -1.39", "O8 | 0.56 -2.83 1.46 | 0.01 0.01 0.01 | 0.00 0.00 | -1.34 -1.34", "O9 | -1.94 -0.62 -3.48 | -0.01 0.00 -0.03 | 0.00 0.00 | -1.37 -1.37", "O10 | 0.68 2.68 1.26 | 0.05 0.08 -0.01 | 0.03 0.00 | -1.33 -1.35", "Hf4 | 2.12 -1.89 -1.98 | -0.02 0.01 0.02 | 0.00 0.00 | 2.81 2.81", "O11 | 3.17 2.14 -0.42 | 0.02 0.01 -0.03 | 0.00 0.00 | -1.42 -1.42", "O12 | -2.61 2.18 4.81 | 0.00 0.01 0.00 | 0.00 0.00 | -1.40 -1.40", "O13 | 0.18 -3.48 3.98 | 0.05 -0.12 -0.02 | 0.02 0.00 | -1.34 -1.34"]}, "curves_in_HSE06": {"columns": "x | Q in u½Å | the cell's energy in eV above its own minimum, of Si_Hf–F_i(0) | of Si_Hf–F_i(-1). Brackets mark a point that the curve leaves out, as one charge's electrons are changing their state there or before it, and a dash one that wasn't obtained.", "points": ["-1.31 | -4.55 | 2.615 | (7.480)", "-0.99 | -3.43 | 1.419 | (5.873)", "-0.67 | -2.31 | 0.617 | 4.150", "-0.34 | -1.18 | 0.153 | 2.652", "0.00 | 0.00 | 0.000 | 1.460", "0.25 | 0.87 | 0.078 | 0.814", "0.50 | 1.73 | 0.301 | 0.359", "0.75 | 2.60 | 0.654 | 0.089", "1.00 | 3.47 | 1.114 | 0.000", "1.31 | 4.55 | (1.619) | 0.139", "1.65 | 5.72 | – | 0.601", "1.99 | 6.90 | – | 1.403", "2.34 | 8.12 | – | 2.605"]}, "host_crystal": {"primitive_cell_Å": ["5.1136 0.0000 -0.0068", "0.0000 5.1816 0.0000", "-0.8647 0.0000 5.2237"], "supercell_matrix": [[-1, 2, -1], [1, 2, 1], [2, -1, -1]], "nearest_image_Å": 12.4, "means_over_directions_in_r²SCAN": {"optical_permittivity": 4.55, "static_permittivity": 17.6, "mean_longitudinal_optical_phonon_meV": 83}, "masses_of_one_band_and_valley_in_HSE06": {"electron": {"density_of_states": 1.6, "harmonic_mean": 1.3}, "hole": {"density_of_states": 3.1, "harmonic_mean": 2.7}}}, "notes_on_the_results": {"notes_with_values_in_HSE06_unless_they_name_another_method": ["Si_Hf–F_i(0) is never the lowest charge (a negative U), by at least 0.31 eV: +1 and -1 are equal at 1.66 eV from the valence band's edge.", "The search for starts, in HSE06 or r²SCAN, met a state well under its own lowest Si_Hf–F_i(0), at this charge or another, in which the host had rearranged further or another defect had formed. That state wasn't taken as a start.", "This Si_Hf–F_i(-1) lies 0.28 eV above the lowest that was found at that charge, and so is metastable. The level between the two charges' lowest states is at 1.35 eV from the valence band's edge."]}, "run_times": ["HSE06 relaxation and search for lower electronic states in our DFT code, 4 runs (145 atoms): 30 to 50 s each on one H100.", "HSE06 in our DFT code: both charges' relaxations, the points of both curves, and the searches for lower electronic states (145 atoms): 237 s on one H100.", "HSE06 relaxation of the perfect supercell, and band edges in the primitive cell, in our DFT code (144 atoms): 19 s on one H200.", "HSE06 electron–phonon couplings with the band edges in our DFT code (145 atoms): 158 s on one H100.", "DD-r²SCAN in our DFT code: both charges' relaxations, the points of both curves, and the searches for lower electronic states (145 atoms): 309 s on one H100.", "DD-r²SCAN relaxation of the perfect supercell, and band edges in the primitive cell, in our DFT code (144 atoms): 26 s on one H200.", "HISS in our DFT code: both charges' relaxations, the points of both curves, and the searches for lower electronic states (145 atoms): 290 s on one H100.", "HISS relaxation of the perfect supercell, and band edges in the primitive cell, in our DFT code (144 atoms): 49 s on one H200.", "r²SCAN in our DFT code: both charges' relaxations, the points of both curves, and the searches for lower electronic states (145 atoms): 1,384 s on 32 vCPUs (AMD EPYC 9755).", "r²SCAN relaxation of the perfect supercell, and band edges in the primitive cell, in our DFT code (144 atoms): 21 s on 32 vCPUs (AMD EPYC)."]}